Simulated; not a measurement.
{"material": "amorphous SiO₂/largely crystalline HfO₂ with an oxide layer of 75% P and 25% Nd", "family": "dipole layers between amorphous silica and largely crystalline hafnia", "design": {"dopant": "P", "codopant": "Nd", "share": 25}, "added_cations_1e14_per_cm2": {"Nd": 1.81, "P": 5.44}, "method": "Learned potentials made this structure. NEP89 quenched the two films, and PET-MAD relaxed them, and then, with every mass set to 25 u, melted the middle of the stack at 5000 K, held it at 3200 K for 4.5 ps, cooled it to 1400 K in 9 ps and then to 100 K, and relaxed it. r²SCAN in our DFT code at 500 eV (PAW, Γ point, dipole correction) then relaxed it for up to 12 steps, towards 0.12 eV/Å. Atoms tagged 0 stayed where the potentials put them, and those tagged 2 moved as one body. The undoped stacks' and crystalline oxides' values were calculated beforehand in our DFT code, with the same PAW files. A threshold shift is the vacuum step of a blank, which is the same stack with a layer of HfO₂, less this stack's. The learned potential is poor for open 4f shells, so it melted La in place of Nd, and only the DFT relaxation tells the two apart. There Nd is trivalent, with its 4f electrons held in the core, so their levels are left out of the gap. In trials with P alone, no chain of bonds joined the silica to the hafnia in 3 of 16 cells. The shift of such a cell is that of two separate faces with the oxide between them, and not of a bonded gate stack.", "check_against_measurements": "This method missed its check: for six elements, differences between mean shifts were 0.32 V off, where 0.25 was allowed and predicting no change gives 0.44. That supports a large change's direction, and not its size. The other quantities are unchecked. No measured shift was compared for Nd. No measured shift was compared for P.", "limits": "There is no silicon channel, gate metal or fixed charge, and the layer was put at the interface by hand. The potentials have no explicit long-range electrostatics. PET-MAD's energies favour large dipoles more than r²SCAN's do, so it probably exaggerates differences between layers. The slab's free faces can set its gap. The melt's height is fixed by an assumed volume for each oxide, which the added thickness mostly repeats.", "note": "This is one small glass. Its step scatters from glass to glass by 0.6 to 1.2 V, depending on the layer, so only the mean of many is a prediction. A state's shares are as our DFT code divides it among the atoms, and another division would give other shares.", "caution": "Some of these results are doubtful; see the notes after them.", "zero_of_the_shifts": "The blank only adds HfO₂ to HfO₂, which should shift nothing, yet its vacuum step lies 0.26 ± 0.05 V from that of the stack with no layer, for an unknown cause. So the zero of these shifts is unsure by about that much, and those from the blank were mostly more negative than the measured ones.", "threshold_shift_of_all_cells_V": {"mean": -0.706, "standard_error": 0.099, "cells": 126, "mean_from_the_stack_with_no_layer": -0.432}, "r2SCAN": {"vacuum_step_hafnia_less_silica_eV": -1.313, "slab_gap_eV": 3.694, "highest_filled_state_shares": {"O": 0.95, "Si": 0.0, "Hf": 0.02, "P": 0.02, "Nd": 0.0}, "lowest_empty_state_shares": {"O": 0.4, "Si": 0.0, "Hf": 0.6, "P": 0.0, "Nd": 0.0}, "threshold_shift_V": 0.306, "largest_force_left_eV_per_angstrom": 0.119, "dopants": {"Nd": {"effective_coordination_number": 6.34, "oxygen_bond_angstrom": 2.411, "share_of_its_oxygens_on_Si": 0.0, "share_of_its_oxygens_on_Hf": 0.58}, "P": {"effective_coordination_number": 3.89, "oxygen_bond_angstrom": 1.533, "share_of_its_oxygens_on_Si": 0.09, "share_of_its_oxygens_on_Hf": 0.59}}, "Si_O_Si_bridges": 47, "oxygens_on_one_Si": 2, "O_O_bonds": 0}, "structure_from_the_learned_potentials": {"cell_angstrom": [10.5, 10.5, 30.0], "elements": "O Si O Si O O O O O O Si O Si O O O O Si O Si O O O Si O O Si O O O O Si Si Si O O Si O Si O O O O O O O Si Si Si O Si O Si Si O Si O O O O Si O Si Si O O O O O O Si O O Hf O O Hf Hf Hf Hf O Hf O O Hf O Hf Hf Hf Hf O Hf O O O Hf O O Hf Hf O O O O O O O O O O O Hf Hf O O O O O Hf O Hf Hf O Hf Hf O O O Hf O O O O O O O Hf O O O O O O O O O O P O P P O O P O O O O O Nd O Nd O O P P O O O O", "tags": "01110011101001001010010001100110000011100011000111010000011110111111101121121222211212222111122112211222212212121121222121121112222112111112121111111111111111111111111111", "positions_angstrom": [[3.092, 1.121, 7.559], [0.315, 8.705, 11.345], [5.316, 5.974, 9.756], [5.824, 9.092, 10.787], [2.183, 6.984, 5.768], [3.866, 6.94, 7.809], [1.79, 2.195, 9.594], [10.254, 8.191, 9.906], [2.908, 0.788, 11.492], [9.058, 6.115, 8.477], [2.839, 9.865, 10.685], [5.565, 9.463, 7.401], [1.804, 0.98, 8.525], [10.411, 5.744, 10.65], [3.583, 2.873, 5.745], [0.832, 9.074, 6.406], [9.618, 1.636, 9.915], [8.568, 6.41, 6.967], [1.985, 10.099, 9.332], [7.041, 9.083, 7.962], [3.903, 4.361, 8.042], [10.348, 7.639, 12.464], [1.005, 6.893, 8.08], [4.42, 4.039, 6.528], [9.868, 6.897, 6.077], [5.884, 7.754, 11.668], [6.878, 1.236, 11.461], [9.535, 0.22, 5.398], [8.294, 2.97, 8.028], [0.6, 2.056, 11.988], [4.298, 9.311, 10.311], [8.001, 0.454, 5.931], [0.483, 0.132, 6.133], [3.167, 1.306, 5.954], [6.786, 10.088, 5.193], [8.024, 4.979, 6.344], [2.851, 5.092, 11.574], [6.741, 5.353, 11.873], [7.136, 3.82, 12.024], [7.524, 7.674, 7.209], [7.779, 2.079, 5.752], [0.487, 0.898, 7.58], [6.89, 8.96, 9.564], [9.494, 4.173, 15.794], [7.997, 10.326, 7.46], [5.934, 3.531, 6.735], [3.774, 6.914, 6.164], [8.284, 2.478, 9.551], [2.042, 2.149, 11.204], [1.946, 8.766, 11.469], [7.532, 3.424, 6.676], [4.216, 5.715, 12.146], [3.947, 5.738, 8.915], [5.308, 9.598, 5.804], [4.627, 8.132, 5.452], [0.841, 7.464, 6.556], [4.285, 0.281, 5.386], [7.051, 1.442, 9.848], [6.2, 10.327, 11.766], [10.193, 10.138, 11.632], [9.829, 1.184, 11.465], [4.343, 5.45, 5.7], [10.356, 6.687, 9.281], [5.518, 6.225, 11.356], [8.157, 3.62, 10.75], [1.674, 5.656, 12.491], [2.837, 3.472, 11.638], [2.755, 5.614, 10.017], [8.366, 1.329, 12.187], [1.712, 0.873, 5.322], [0.144, 6.062, 12.267], [6.077, 2.57, 11.939], [3.869, 3.061, 22.8], [6.738, 4.708, 19.339], [4.487, 9.581, 16.45], [9.069, 8.308, 24.755], [7.684, 6.813, 16.842], [10.366, 3.056, 24.383], [2.455, 8.309, 23.282], [5.118, 3.057, 24.384], [6.59, 10.057, 22.992], [6.683, 10.112, 20.224], [5.176, 8.626, 20.652], [9.118, 6.556, 22.797], [9.663, 9.885, 20.846], [9.069, 1.31, 24.754], [10.366, 6.556, 24.382], [10.367, 10.056, 24.384], [7.703, 1.307, 23.279], [4.082, 3.295, 20.666], [9.805, 5.356, 13.504], [3.694, 10.084, 20.735], [6.64, 0.487, 16.447], [9.118, 10.056, 22.797], [3.82, 8.31, 24.758], [4.745, 4.13, 16.85], [5.017, 3.482, 18.84], [3.82, 4.814, 24.759], [2.454, 4.81, 23.283], [4.201, 6.732, 20.754], [5.384, 5.042, 20.806], [1.01, 4.807, 24.805], [3.82, 1.31, 24.757], [9.069, 4.809, 24.755], [1.341, 6.559, 22.994], [10.436, 4.504, 20.402], [9.12, 3.057, 22.796], [6.263, 8.306, 24.803], [1.684, 9.972, 20.273], [6.591, 3.056, 22.994], [5.126, 4.484, 14.737], [5.117, 10.056, 24.384], [1.285, 1.256, 19.474], [10.472, 8.055, 20.839], [6.262, 1.307, 24.805], [7.189, 5.801, 15.09], [1.34, 3.057, 22.995], [1.341, 10.059, 22.995], [7.704, 4.807, 23.279], [7.914, 1.081, 21.165], [2.453, 1.308, 23.283], [9.494, 6.231, 20.436], [8.172, 6.135, 18.864], [7.703, 8.308, 23.28], [1.561, 8.015, 19.37], [2.857, 4.741, 21.096], [1.054, 5.49, 15.381], [3.869, 10.058, 22.799], [5.117, 6.556, 24.383], [6.59, 6.557, 22.992], [3.869, 6.56, 22.799], [7.989, 4.748, 21.101], [6.104, 5.608, 17.578], [1.011, 8.307, 24.807], [7.459, 3.761, 13.65], [2.736, 1.658, 20.934], [9.196, 2.92, 20.529], [5.219, 0.914, 20.649], [10.471, 1.307, 20.987], [1.011, 1.306, 24.807], [3.597, 10.403, 18.64], [6.262, 4.806, 24.805], [3.129, 6.784, 19.176], [3.123, 4.996, 17.081], [2.346, 0.404, 16.567], [8.825, 8.356, 17.689], [9.408, 6.644, 15.75], [6.082, 9.675, 16.858], [9.445, 0.072, 16.593], [3.208, 9.8, 17.305], [10.088, 5.418, 15.09], [6.119, 9.448, 18.368], [2.472, 2.372, 18.2], [6.643, 4.411, 14.83], [10.294, 2.412, 18.704], [7.925, 8.706, 21.073], [8.48, 10.458, 18.999], [1.318, 2.603, 16.026], [0.181, 9.788, 18.62], [1.083, 4.686, 17.676], [6.83, 3.462, 16.046], [8.621, 2.234, 16.888], [0.318, 6.59, 18.847], [2.332, 8.601, 17.43], [9.329, 9.753, 17.838], [2.518, 2.013, 16.662], [7.81, 3.078, 19.02], [6.608, 8.41, 16.173], [3.918, 2.315, 16.189], [2.728, 8.146, 21.232]]}, "structure_after_r2SCAN": {"cell_angstrom": [10.5, 10.5, 30.0], "elements": "O Si O Si O O O O O O Si O Si O O O O Si O Si O O O Si O O Si O O O O Si Si Si O O Si O Si O O O O O O O Si Si Si O Si O Si Si O Si O O O O Si O Si Si O O O O O O Si O O Hf O O Hf Hf Hf Hf O Hf O O Hf O Hf Hf Hf Hf O Hf O O O Hf O O Hf Hf O O O O O O O O O O O Hf Hf O O O O O Hf O Hf Hf O Hf Hf O O O Hf O O O O O O O Hf O O O O O O O O O O P O P P O O P O O O O O Nd O Nd O O P P O O O O", "tags": "01110011101001001010010001100110000011100011000111010000011110111111101121121222211212222111122112211222212212121121222121121112222112111112121111111111111111111111111111", "positions_angstrom": [[3.092, 1.121, 7.559], [0.312, 8.651, 11.358], [5.352, 5.971, 9.709], [5.807, 9.083, 10.785], [2.183, 6.984, 5.768], [3.866, 6.94, 7.809], [1.782, 2.196, 9.592], [10.234, 8.157, 9.918], [2.872, 0.768, 11.489], [9.058, 6.115, 8.477], [2.821, 9.845, 10.68], [5.565, 9.463, 7.401], [1.804, 0.98, 8.525], [10.518, 5.693, 10.612], [3.583, 2.873, 5.745], [0.832, 9.074, 6.406], [9.611, 1.462, 9.864], [8.568, 6.41, 6.967], [1.978, 10.094, 9.323], [7.041, 9.083, 7.962], [3.903, 4.361, 8.042], [10.346, 7.558, 12.452], [1.005, 6.893, 8.08], [4.42, 4.039, 6.528], [9.868, 6.897, 6.077], [5.883, 7.73, 11.648], [6.867, 1.237, 11.448], [9.535, 0.22, 5.398], [8.294, 2.97, 8.028], [0.551, 2.028, 11.953], [4.281, 9.291, 10.305], [8.001, 0.454, 5.931], [0.483, 0.132, 6.133], [3.167, 1.306, 5.954], [6.786, 10.088, 5.193], [8.024, 4.979, 6.344], [2.959, 5.063, 11.574], [6.924, 5.366, 11.746], [7.309, 3.825, 11.895], [7.524, 7.674, 7.209], [7.779, 2.079, 5.752], [0.487, 0.898, 7.58], [6.879, 8.962, 9.563], [10.059, 4.084, 15.793], [7.997, 10.326, 7.46], [5.934, 3.531, 6.735], [3.774, 6.914, 6.164], [8.324, 2.377, 9.501], [2.009, 2.133, 11.207], [1.941, 8.724, 11.443], [7.532, 3.424, 6.676], [4.396, 5.534, 12.106], [3.947, 5.738, 8.915], [5.308, 9.598, 5.804], [4.627, 8.132, 5.452], [0.841, 7.464, 6.556], [4.285, 0.281, 5.386], [7.039, 1.423, 9.828], [6.147, 10.345, 11.748], [10.209, 10.078, 11.688], [9.817, 1.1, 11.442], [4.343, 5.45, 5.7], [10.367, 6.665, 9.276], [5.627, 6.18, 11.303], [8.306, 3.56, 10.642], [1.874, 5.849, 12.426], [2.778, 3.458, 11.674], [2.801, 5.592, 10.03], [8.359, 1.251, 12.151], [1.712, 0.873, 5.322], [0.302, 6.029, 12.211], [6.17, 2.642, 11.9], [4.676, 2.86, 22.437], [7.47, 4.495, 19.005], [5.196, 9.646, 16.074], [9.877, 8.106, 24.392], [8.285, 6.718, 16.625], [11.174, 2.855, 24.02], [3.262, 8.108, 22.919], [5.926, 2.856, 24.021], [7.397, 9.856, 22.63], [7.47, 9.979, 19.9], [5.97, 8.465, 20.254], [9.926, 6.355, 22.434], [10.491, 9.644, 20.49], [9.876, 1.108, 24.392], [11.174, 6.355, 24.02], [11.175, 9.855, 24.021], [8.511, 1.106, 22.916], [4.819, 3.098, 20.33], [10.173, 5.158, 13.451], [4.459, 9.897, 20.364], [7.397, 0.411, 15.989], [9.926, 9.854, 22.434], [4.628, 8.109, 24.395], [5.294, 4.045, 16.633], [5.745, 3.265, 18.518], [4.627, 4.612, 24.396], [3.261, 4.609, 22.92], [5.023, 6.578, 20.388], [6.152, 4.846, 20.48], [1.818, 4.606, 24.442], [4.627, 1.109, 24.394], [9.877, 4.607, 24.392], [2.149, 6.358, 22.631], [11.193, 4.269, 19.946], [9.927, 2.856, 22.433], [7.07, 8.105, 24.44], [2.433, 9.738, 19.914], [7.399, 2.855, 22.631], [5.703, 4.488, 14.586], [5.925, 9.855, 24.021], [2.039, 1.012, 19.055], [11.272, 7.81, 20.478], [7.07, 1.105, 24.442], [7.826, 5.695, 14.902], [2.148, 2.856, 22.632], [2.148, 9.858, 22.632], [8.512, 4.606, 22.916], [8.677, 0.942, 20.831], [3.261, 1.107, 22.92], [10.266, 6.016, 20.059], [8.895, 5.936, 18.535], [8.511, 8.106, 22.917], [2.354, 7.779, 18.978], [3.612, 4.55, 20.753], [1.606, 5.302, 15.168], [4.676, 9.857, 22.436], [5.925, 6.355, 24.02], [7.397, 6.355, 22.629], [4.677, 6.359, 22.436], [8.776, 4.525, 20.737], [6.7, 5.518, 17.377], [1.819, 8.106, 24.444], [7.909, 3.71, 13.413], [3.484, 1.448, 20.552], [9.941, 2.672, 20.141], [5.974, 0.732, 20.329], [11.248, 1.085, 20.582], [1.819, 1.105, 24.444], [4.235, 10.406, 18.276], [7.07, 4.605, 24.442], [3.97, 6.646, 18.812], [3.656, 4.815, 16.926], [2.984, 0.291, 16.19], [9.443, 8.236, 17.475], [10.026, 6.559, 15.595], [6.779, 9.657, 16.492], [10.125, -0.105, 16.258], [3.911, 9.754, 16.94], [10.629, 5.284, 14.981], [6.799, 9.55, 18.012], [3.096, 2.267, 17.793], [7.212, 4.333, 14.67], [10.993, 2.163, 18.298], [8.723, 8.53, 20.709], [9.252, 10.36, 18.681], [1.926, 2.458, 15.614], [0.922, 9.584, 18.244], [1.583, 4.347, 17.407], [7.427, 3.34, 15.828], [9.21, 2.016, 16.577], [1.086, 6.375, 18.473], [3.149, 8.483, 17.083], [10.038, 9.604, 17.517], [3.145, 1.913, 16.25], [8.53, 2.856, 18.653], [7.248, 8.33, 15.905], [4.538, 2.237, 15.786], [3.526, 7.948, 20.875]]}, "notes_on_the_results": {"known_limit": "Where our DFT code holds a lanthanide's 4f shell in the core, it uses pslibrary's PAW files with an added f projector. That projector was set by agreement with VASP, so a repeat in VASP isn't wholly independent. "}, "run_times": ["melt and quench of 2 cells with the learned potential PET-MAD, 64 runs (170 atoms): 2,519 to 5,143 s each on 4 vCPUs (AMD EPYC, Intel Xeon).", "r²SCAN relaxation in our DFT code, 127 runs (170 atoms): 147 to 1,183 s each on 16 vCPUs (AMD EPYC, Intel Xeon).", "HSE06 single point in our DFT code, 4 runs (170 atoms): 701 to 963 s each on 16 vCPUs (Intel Xeon).", "r²SCAN relaxation in our DFT code (170 atoms): 905 s on 16 vCPUs (Intel Xeon)."]}